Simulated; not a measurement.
{"formula": "Sc5Co2Sb", "space_group": "I4/mcm", "property": "Bader charges", "method": {"name": "r²SCAN, with Bader's analysis of the density", "program": "our DFT code", "known_error": "In our tests on over 100 crystals, our DFT code's and VASP's mean charges of an element differed by 0.01 e in the median, and by about 0.3 e at most, in perchlorates, where our DFT code's match a calculation with all the electrons."}, "notes": ["Sites are numbered by element in the order of the structure's list, and are given only where an element's atoms differ by 0.05 e or more.", "A Bader charge is not an oxidation state: in a salt it's usually smaller, and in an alloy it also counts how the atoms share the space.", "Our own script averages the atoms' charges, and gives any maximum of the density on a bond between two like atoms of a non-metal or metalloid to those atoms.", "Electrons between the atoms, as in an electride, count as an atom's unless the density has a maximum there.", "The values leave out spin–orbit coupling.", "The remaining notes are on the crystal's structure and ground state.", "r²SCAN puts the magnetic metals Cr, Fe and Co too low in energy beside many of their compounds, so one that has been made can seem unstable, most of all where that element is among its competing phases.", "r²SCAN can give a metal moments that are too large, or that the real one lacks, and can choose the wrong order."], "structure": {"cell": {"a": 6.813, "c": 13.931}, "sites": [["Sc", "4c", 0, 0, 0], ["Sc", "16l", 0.1685, 0.6685, 0.1333], ["Co", "8h", 0.3823, 0.8823, 0], ["Sb", "4a", 0, 0, 0.25]], "relaxed_in": "r²SCAN", "starting_structure": "a calculated one from the Alexandria database"}, "values": {"mean_charges_e": {"Sc": 1.35, "Co": -2.21, "Sb": -2.33}, "charges_of_unlike_sites_e": {"Sc1": 1.29, "Sc2": 1.36}, "mean_basin_volumes_Å3": {"Sc": 13.5, "Co": 26.1, "Sb": 41.9}}, "ground_state": {"method": "r²SCAN", "program": "our DFT code", "energy_above_hull_meV_per_atom": 67, "magnetic_order": "ferrimagnetic"}, "run_times": {"this_property": ["Our DFT code, r²SCAN single point with Bader charges (16 atoms, 288 k-points, spin-polarised): 67 s on 16 vCPUs (Intel Xeon)."]}}